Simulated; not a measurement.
{"formula": "C10H20N2O8", "space_group": "Pc", "property": "Bader charges", "method": {"name": "r²SCAN+rVV10, with Bader's analysis of the density", "program": "our DFT code", "known_error": "In our tests on over 100 crystals, our DFT code's and VASP's mean charges of an element differed by 0.01 e in the median, and by about 0.3 e at most, in perchlorates, where our DFT code's match a calculation with all the electrons."}, "notes": ["Sites are numbered by element in the order of the structure's list, and are given only where an element's atoms differ by 0.05 e or more.", "A Bader charge is not an oxidation state: in a salt it's usually smaller, and in an alloy it also counts how the atoms share the space.", "Our own script averages the atoms' charges, and gives any maximum of the density on a bond between two like atoms of a non-metal or metalloid to those atoms.", "The remaining notes are on the crystal's structure and ground state.", "In a crystal of molecules, the gap in r²SCAN+rVV10 was typically 35 to 45% narrower than by G₀W₀ in our tests."], "structure": {"cell": {"a": 8.987, "b": 6.738, "c": 11.376, "beta": 114.3}, "sites": [["C", "2a", 0, -0.0005, 0], ["C", "2a", 0.049, 0.2806, 0.1567], ["C", "2a", 0.1986, 0.2071, 0.2715], ["C", "2a", 0.393, 0.2636, 0.675], ["C", "2a", 0.4873, 0.1051, 0.6403], ["C", "2a", 0.5599, 0.4769, 0.1359], ["C", "2a", 0.6551, 0.3646, 0.602], ["C", "2a", 0.7704, 0.2197, 0.985], ["C", "2a", 0.8993, 0.1815, 0.4403], ["C", "2a", 0.9275, 0.1193, 0.0792], ["H", "2a", -0.0114, 0.3873, 0.1956], ["H", "2a", 0.004, 0.0955, 0.9241], ["H", "2a", 0.0912, 0.3637, 0.0939], ["H", "2a", 0.1246, 0.0444, 0.5613], ["H", "2a", 0.2273, 0.4426, 0.8757], ["H", "2a", 0.2207, 0.2139, 0.8856], ["H", "2a", 0.2856, 0.3124, 0.591], ["H", "2a", 0.3554, 0.2064, 0.7482], ["H", "2a", 0.4077, 0.0196, 0.0928], ["H", "2a", 0.4309, 0.4555, 0.2536], ["H", "2a", 0.4561, 0.4227, 0.0517], ["H", "2a", 0.4567, 0.2232, 0.4614], ["H", "2a", 0.5903, 0.0502, 0.7255], ["H", "2a", 0.6025, 0.4027, 0.8125], ["H", "2a", 0.6183, 0.0708, 0.5305], ["H", "2a", 0.6393, 0.3523, 0.1829], ["H", "2a", 0.6931, 0.4187, 0.5285], ["H", "2a", 0.7623, 0.3178, 0.6863], ["H", "2a", 0.9185, 0.464, 0.4293], ["H", "2a", 0.9941, 0.0412, 0.7296], ["O", "2a", 0.1954, 0.3361, 0.9184], ["O", "2a", 0.2054, 0.033, 0.3116], ["O", "2a", 0.3119, 0.3342, 0.3243], ["O", "2a", 0.6357, 0.1733, 0.983], ["O", "2a", 0.7509, 0.1814, 0.385], ["O", "2a", 0.7894, 0.3511, 0.9115], ["O", "2a", 0.8875, 0.0065, 0.6619], ["O", "2a", 0.9898, 0.3434, 0.4557], ["N", "2a", 0.4976, 0.4406, 0.7284], ["N", "2a", 0.5527, 0.1853, 0.5494]], "relaxed_in": "r²SCAN+rVV10", "starting_structure": "a measured one from the Crystallography Open Database"}, "values": {"mean_charges_e": {"C": 0.67, "H": 0.28, "O": -1.25, "N": -1.14}, "charges_of_unlike_sites_e": {"C1": -0.01, "C2": -0.03, "C3": 1.71, "C4": 0.28, "C5": 0.29, "C6": 0.27, "C7": 0.28, "C8": 1.73, "C9": 1.67, "C10": 0.56, "H1": 0.04, "H2": 0.09, "H3": 0.09, "H4": 0.03, "H5": 0.6, "H6": 0.61, "H7": 0.08, "H8": 0.1, "H9": 0.07, "H10": 0.51, "H11": 0.1, "H12": 0.51, "H13": 0.11, "H14": 0.53, "H15": 0.53, "H16": 0.11, "H17": 0.09, "H18": 0.09, "H19": 0.66, "H20": 0.61, "O1": -1.24, "O2": -1.29, "O3": -1.29, "O4": -1.26, "O5": -1.26, "O6": -1.29, "O7": -1.17, "O8": -1.23}, "mean_basin_volumes_Å3": {"C": 6.8, "H": 4.3, "O": 16.9, "N": 10.6}}, "ground_state": {"method": "r²SCAN+rVV10", "program": "our DFT code", "energy_above_hull_meV_per_atom": 127, "magnetic_order": "none"}, "run_times": {"this_property": ["Our DFT code, r²SCAN+rVV10 single point with Bader charges (80 atoms, 72 k-points): 82 s on 16 vCPUs (Intel Xeon)."]}}